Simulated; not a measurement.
{"formula": "ZrPtCuIn", "space_group": "F-43m", "property": "plasma frequency and Fermi velocity", "method": {"name": "r²SCAN", "program": "The DFT code and BoltzTraP2 26.3.1", "known_error": "In our tests on 28 metals, its plasma frequencies missed the measured ones by 13% in the median and were mostly too high, most of all in the magnets Fe and FeSn, at 1.7 and 2.6 times the measured."}, "notes": ["BoltzTraP2 interpolated the bands from 104 irreducible k-points. The sums over the Fermi surface are at 300 K, without spin–orbit coupling. The plasma frequency is Drude's, unscreened. All electrons are taken to have one mean free path λ, which isn't calculated. Correlations that make electrons heavier are left out."], "values": {"plasma_frequency_eV": 3.19, "rms_fermi_velocity_1e5_m_per_s": 4.42, "resistivity_times_mean_free_path_1e-16_ohm_m2": 22.4}, "structure": {"cell": {"a": 6.509}, "sites": [["Zr", "4a", 0, 0, 0], ["Pt", "4c", 0.25, 0.25, 0.25], ["Cu", "4d", 0.75, 0.75, 0.75], ["In", "4b", 0.5, 0.5, 0.5]], "relaxed_in": "r²SCAN", "starting_structure": "a calculated one from the Open Quantum Materials Database"}, "ground_state": {"method": "r²SCAN", "program": "dft", "energy_above_hull_meV_per_atom": 35, "magnetic_order": "none"}, "notes_on_the_results": {"notes": ["On their own k-mesh, these sums have 0.34 states per eV and atom at the Fermi level."]}, "run_times": {"this_property": ["r²SCAN single point with band energies, 3 runs (4 atoms, 9×9×9 k-mesh): from 9 s (bands at 45 k-points) to 21 s (bands at 320 k-points) on 4 vCPUs, summing to 42 s.", "BoltzTraP2, band interpolation and Boltzmann transport, 2 runs (4 atoms, 3 bands): 6 s (45 irreducible k-points) and 6 s (104 irreducible k-points) on 4 vCPUs (Intel Xeon).", "Together these used 3.6 vCPU-minutes."]}}